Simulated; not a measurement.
{"series": "the step X–H + H in a bond of the channel → bare X + H₂, in a cell of charge −1 (X is the site's own atom), at the dangling bonds in a stack of SiO₂ on strained Si₀.₇₅Ge₀.₂₅(001)", "what_changes": "the site", "about": "These values are gathered from the members' own records, and the series may have further members that aren't given here. A pair of members is compared in the methods that have both. The methods disagree on it if two put it in opposite orders, each by more than any stated margin, and it's otherwise too close to tell if one is within that margin. Signs are counted likewise. A percentage is null where the mean size is within the margin. Agreement between methods doesn't show that they're right.", "quantities": [{"quantity": "the barrier from the start, in eV", "methods_and_checks": ["Plane-wave PAW DFT, with waves that fade out about a cutoff of 510 eV and end at 561, the one k-point (¼, ¼, ¼) and 0.01 eV of Gaussian smearing. A learned potential proposed each route, and r²SCAN and HSE06 each relaxed its ends and its elastic band, unless a member's note says otherwise. The other hybrids are single points on HSE06's path, and the other functionals on r²SCAN's. Each member has its own lowest route, so the partner atoms can differ, as well as what the series changes. A route has a start and an end. Each is this route's own local minimum, with the reactants or the products side by side, and their lowest form can lie well under it. A site alone was relaxed once from the clean stack's structure, with no search for lower forms. Against 10 measured activation energies of H₂'s reaction with dangling bonds and of the H's loss, with zero-point terms, HSE06 was 0.35 eV off on average (16% of their size). That missed our marks, but beat predicting no change between like cases. The others' mean misses were: HISS 0.36 eV (17%), r²SCAN 0.39 eV (18%). At the Si and Ge of a channel, its barriers counted from H₂ in the gas were on average 0.33 eV too low (21%), and its energies to free an H atom 0.48 eV too high (18%). Some of the measured barriers count from H₂ dissolved in the oxide, which could move that first error by 0.1 eV (6%) either way. Those are all in Si, SiGe, SiC or SiO₂, and no other material's, passivant's or step's energy was checked. On SiO₂ on strained Si₀.₇₅Ge₀.₂₅(001): The disorder of so small a cell leaves a built-in field of about 0.5 V/nm in the film, in HSE06, which shifts its levels with depth. The alloy's order has two planes of pure Si and two of half Ge in turn, which a trend with depth will follow. The three planes beside interface 2 have no Ge."], "members": [{"member": "a dangling bond on Si, backed by three Si, at H110, 0.8 Å into the Si₀.₇₅Ge₀.₂₅ from interface 2, strained Si₀.₇₅Ge₀.₂₅(001) under SiO₂", "note": "In HSE06 and r²SCAN H210 starts on Si4 alone, and not midway in a bond. In r²SCAN another route's start, with the reactants placed otherwise, lies 0.06 eV under this one's, so the barrier from there is that much higher. In r²SCAN another route's end, with the products placed otherwise, lies 0.42 eV under this one's, so the barrier from there is that much higher.", "HSE06": 0.88, "HISS": 1.08, "r²SCAN": 0.8}, {"member": "a dangling bond on Si, backed by two Si and one Ge (a centre of the Pb family), at H106, 0.9 Å into the Si₀.₇₅Ge₀.₂₅ from interface 1, strained Si₀.₇₅Ge₀.₂₅(001) under SiO₂", "note": "In HSE06 and r²SCAN H210 starts on Si90 alone, and not midway in a bond. In r²SCAN another route's end, with the products placed otherwise, lies 0.06 eV under this one's, so the barrier from there is that much higher.", "HSE06": 0.93, "HISS": 1.12, "r²SCAN": 0.82}, {"member": "a dangling bond on Si, backed by two Si and one Ge (a model of the Pb1 centre), at H109, 1.0 Å into the Si₀.₇₅Ge₀.₂₅ from interface 1, strained Si₀.₇₅Ge₀.₂₅(001) under SiO₂", "note": "In HSE06 and r²SCAN H210 starts on Si99 alone, and not midway in a bond. In r²SCAN another route's start, with the reactants placed otherwise, lies 1.03 eV under this one's, so the barrier from there is that much higher. In r²SCAN another route's end, with the products placed otherwise, lies 0.17 eV under this one's, so the barrier from there is that much higher.", "HSE06": 1.24, "HISS": 1.45, "r²SCAN": 1.13}, {"member": "a dangling bond on Si, backed by two Si and one O, at H111, 0.7 Å into the Si₀.₇₅Ge₀.₂₅ from interface 2, strained Si₀.₇₅Ge₀.₂₅(001) under SiO₂", "note": "In HSE06 and r²SCAN H210 starts on Si12 alone, and not midway in a bond. In r²SCAN another route's end, with the products placed otherwise, lies 0.18 eV under this one's, so the barrier from there is that much higher.", "HSE06": 1.05, "HISS": 1.22, "r²SCAN": 0.95}], "agreement": {"margin": 0.05, "all methods": {"on_each_member's_sign": {"agree": 4, "disagree": 0}, "on_each_pair's_order": {"agree": 5, "disagree": 0, "too_close_to_tell": 1}}, "HISS against HSE06": {"on_each_member's_sign": {"agree": 4, "disagree": 0}, "on_each_pair's_order": {"agree": 5, "disagree": 0, "too_close_to_tell": 1}, "mean_difference": 0.193, "mean_absolute_difference_as_percent_of_the_mean_size": 18.8, "mean_absolute_difference_in_changes_between_members_as_percent_of_their_mean_size": 10.8}, "r²SCAN against HSE06": {"on_each_member's_sign": {"agree": 4, "disagree": 0}, "on_each_pair's_order": {"agree": 5, "disagree": 0, "too_close_to_tell": 1}, "mean_difference": -0.1, "mean_absolute_difference_as_percent_of_the_mean_size": 9.8, "mean_absolute_difference_in_changes_between_members_as_percent_of_their_mean_size": 8.3}}}, {"quantity": "the reverse barrier, in eV", "methods_and_checks": ["Plane-wave PAW DFT, with waves that fade out about a cutoff of 510 eV and end at 561, the one k-point (¼, ¼, ¼) and 0.01 eV of Gaussian smearing. A learned potential proposed each route, and r²SCAN and HSE06 each relaxed its ends and its elastic band, unless a member's note says otherwise. The other hybrids are single points on HSE06's path, and the other functionals on r²SCAN's. Each member has its own lowest route, so the partner atoms can differ, as well as what the series changes. A route has a start and an end. Each is this route's own local minimum, with the reactants or the products side by side, and their lowest form can lie well under it. A site alone was relaxed once from the clean stack's structure, with no search for lower forms. Against 10 measured activation energies of H₂'s reaction with dangling bonds and of the H's loss, with zero-point terms, HSE06 was 0.35 eV off on average (16% of their size). That missed our marks, but beat predicting no change between like cases. The others' mean misses were: HISS 0.36 eV (17%), r²SCAN 0.39 eV (18%). At the Si and Ge of a channel, its barriers counted from H₂ in the gas were on average 0.33 eV too low (21%), and its energies to free an H atom 0.48 eV too high (18%). Some of the measured barriers count from H₂ dissolved in the oxide, which could move that first error by 0.1 eV (6%) either way. Those are all in Si, SiGe, SiC or SiO₂, and no other material's, passivant's or step's energy was checked. On SiO₂ on strained Si₀.₇₅Ge₀.₂₅(001): The disorder of so small a cell leaves a built-in field of about 0.5 V/nm in the film, in HSE06, which shifts its levels with depth. The alloy's order has two planes of pure Si and two of half Ge in turn, which a trend with depth will follow. The three planes beside interface 2 have no Ge."], "members": [{"member": "a dangling bond on Si, backed by three Si, at H110, 0.8 Å into the Si₀.₇₅Ge₀.₂₅ from interface 2, strained Si₀.₇₅Ge₀.₂₅(001) under SiO₂", "note": "In HSE06 and r²SCAN H210 starts on Si4 alone, and not midway in a bond. In r²SCAN another route's start, with the reactants placed otherwise, lies 0.06 eV under this one's, so the barrier from there is that much higher. In r²SCAN another route's end, with the products placed otherwise, lies 0.42 eV under this one's, so the barrier from there is that much higher.", "HSE06": 0.5, "HISS": 0.62, "r²SCAN": 0.43}, {"member": "a dangling bond on Si, backed by two Si and one Ge (a centre of the Pb family), at H106, 0.9 Å into the Si₀.₇₅Ge₀.₂₅ from interface 1, strained Si₀.₇₅Ge₀.₂₅(001) under SiO₂", "note": "In HSE06 and r²SCAN H210 starts on Si90 alone, and not midway in a bond. In r²SCAN another route's end, with the products placed otherwise, lies 0.06 eV under this one's, so the barrier from there is that much higher.", "HSE06": 0.76, "HISS": 0.87, "r²SCAN": 0.71}, {"member": "a dangling bond on Si, backed by two Si and one Ge (a model of the Pb1 centre), at H109, 1.0 Å into the Si₀.₇₅Ge₀.₂₅ from interface 1, strained Si₀.₇₅Ge₀.₂₅(001) under SiO₂", "note": "In HSE06 and r²SCAN H210 starts on Si99 alone, and not midway in a bond. In r²SCAN another route's start, with the reactants placed otherwise, lies 1.03 eV under this one's, so the barrier from there is that much higher. In r²SCAN another route's end, with the products placed otherwise, lies 0.17 eV under this one's, so the barrier from there is that much higher.", "HSE06": 1.07, "HISS": 1.24, "r²SCAN": 0.99}, {"member": "a dangling bond on Si, backed by two Si and one O, at H111, 0.7 Å into the Si₀.₇₅Ge₀.₂₅ from interface 2, strained Si₀.₇₅Ge₀.₂₅(001) under SiO₂", "note": "In HSE06 and r²SCAN H210 starts on Si12 alone, and not midway in a bond. In r²SCAN another route's end, with the products placed otherwise, lies 0.18 eV under this one's, so the barrier from there is that much higher.", "HSE06": 0.19, "HISS": 0.26, "r²SCAN": 0.14}], "agreement": {"margin": 0.05, "all methods": {"on_each_member's_sign": {"agree": 4, "disagree": 0}, "on_each_pair's_order": {"agree": 6, "disagree": 0}}, "HISS against HSE06": {"on_each_member's_sign": {"agree": 4, "disagree": 0}, "on_each_pair's_order": {"agree": 6, "disagree": 0}, "mean_difference": 0.117, "mean_absolute_difference_as_percent_of_the_mean_size": 18.7, "mean_absolute_difference_in_changes_between_members_as_percent_of_their_mean_size": 10.7}, "r²SCAN against HSE06": {"on_each_member's_sign": {"agree": 4, "disagree": 0}, "on_each_pair's_order": {"agree": 6, "disagree": 0}, "mean_difference": -0.0625, "mean_absolute_difference_as_percent_of_the_mean_size": 9.9, "mean_absolute_difference_in_changes_between_members_as_percent_of_their_mean_size": 3.8}}}, {"quantity": "the reaction energy, in eV", "methods_and_checks": ["Plane-wave PAW DFT, with waves that fade out about a cutoff of 510 eV and end at 561, the one k-point (¼, ¼, ¼) and 0.01 eV of Gaussian smearing. A learned potential proposed each route, and r²SCAN and HSE06 each relaxed its ends and its elastic band, unless a member's note says otherwise. The other hybrids are single points on HSE06's path, and the other functionals on r²SCAN's. Each member has its own lowest route, so the partner atoms can differ, as well as what the series changes. A route has a start and an end. Each is this route's own local minimum, with the reactants or the products side by side, and their lowest form can lie well under it. A site alone was relaxed once from the clean stack's structure, with no search for lower forms. Against 10 measured activation energies of H₂'s reaction with dangling bonds and of the H's loss, with zero-point terms, HSE06 was 0.35 eV off on average (16% of their size). That missed our marks, but beat predicting no change between like cases. The others' mean misses were: HISS 0.36 eV (17%), r²SCAN 0.39 eV (18%). At the Si and Ge of a channel, its barriers counted from H₂ in the gas were on average 0.33 eV too low (21%), and its energies to free an H atom 0.48 eV too high (18%). Some of the measured barriers count from H₂ dissolved in the oxide, which could move that first error by 0.1 eV (6%) either way. Those are all in Si, SiGe, SiC or SiO₂, and no other material's, passivant's or step's energy was checked. On SiO₂ on strained Si₀.₇₅Ge₀.₂₅(001): The disorder of so small a cell leaves a built-in field of about 0.5 V/nm in the film, in HSE06, which shifts its levels with depth. The alloy's order has two planes of pure Si and two of half Ge in turn, which a trend with depth will follow. The three planes beside interface 2 have no Ge."], "members": [{"member": "a dangling bond on Si, backed by three Si, at H110, 0.8 Å into the Si₀.₇₅Ge₀.₂₅ from interface 2, strained Si₀.₇₅Ge₀.₂₅(001) under SiO₂", "note": "In HSE06 and r²SCAN H210 starts on Si4 alone, and not midway in a bond. In r²SCAN another route's start, with the reactants placed otherwise, lies 0.06 eV under this one's, so the barrier from there is that much higher. In r²SCAN another route's end, with the products placed otherwise, lies 0.42 eV under this one's, so the barrier from there is that much higher.", "HSE06": 0.38, "HISS": 0.45, "r²SCAN": 0.37}, {"member": "a dangling bond on Si, backed by two Si and one Ge (a centre of the Pb family), at H106, 0.9 Å into the Si₀.₇₅Ge₀.₂₅ from interface 1, strained Si₀.₇₅Ge₀.₂₅(001) under SiO₂", "note": "In HSE06 and r²SCAN H210 starts on Si90 alone, and not midway in a bond. In r²SCAN another route's end, with the products placed otherwise, lies 0.06 eV under this one's, so the barrier from there is that much higher.", "HSE06": 0.17, "HISS": 0.24, "r²SCAN": 0.11}, {"member": "a dangling bond on Si, backed by two Si and one Ge (a model of the Pb1 centre), at H109, 1.0 Å into the Si₀.₇₅Ge₀.₂₅ from interface 1, strained Si₀.₇₅Ge₀.₂₅(001) under SiO₂", "note": "In HSE06 and r²SCAN H210 starts on Si99 alone, and not midway in a bond. In r²SCAN another route's start, with the reactants placed otherwise, lies 1.03 eV under this one's, so the barrier from there is that much higher. In r²SCAN another route's end, with the products placed otherwise, lies 0.17 eV under this one's, so the barrier from there is that much higher.", "HSE06": 0.17, "HISS": 0.21, "r²SCAN": 0.15}, {"member": "a dangling bond on Si, backed by two Si and one O, at H111, 0.7 Å into the Si₀.₇₅Ge₀.₂₅ from interface 2, strained Si₀.₇₅Ge₀.₂₅(001) under SiO₂", "note": "In HSE06 and r²SCAN H210 starts on Si12 alone, and not midway in a bond. In r²SCAN another route's end, with the products placed otherwise, lies 0.18 eV under this one's, so the barrier from there is that much higher.", "HSE06": 0.86, "HISS": 0.96, "r²SCAN": 0.81}], "agreement": {"margin": 0.05, "all methods": {"on_each_member's_sign": {"agree": 4, "disagree": 0}, "on_each_pair's_order": {"agree": 5, "disagree": 0, "too_close_to_tell": 1}}, "HISS against HSE06": {"on_each_member's_sign": {"agree": 4, "disagree": 0}, "on_each_pair's_order": {"agree": 5, "disagree": 0, "too_close_to_tell": 1}, "mean_difference": 0.07, "mean_absolute_difference_as_percent_of_the_mean_size": 17.7, "mean_absolute_difference_in_changes_between_members_as_percent_of_their_mean_size": 7.9}, "r²SCAN against HSE06": {"on_each_member's_sign": {"agree": 4, "disagree": 0}, "on_each_pair's_order": {"agree": 5, "disagree": 0, "too_close_to_tell": 1}, "mean_difference": -0.035, "mean_absolute_difference_as_percent_of_the_mean_size": 8.9, "mean_absolute_difference_in_changes_between_members_as_percent_of_their_mean_size": 7.9}}}]}